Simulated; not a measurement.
{"formula": "CsH3P2O6", "space_group": "P-1", "property": "Bader charges", "method": {"name": "r²SCAN, with Bader's analysis of the density", "program": "our DFT code", "known_error": "In our tests on over 100 crystals, our DFT code's and VASP's mean charges of an element differed by 0.01 e in the median, and by about 0.3 e at most, in perchlorates, where our DFT code's match a calculation with all the electrons."}, "notes": ["Sites are numbered by element in the order of the structure's list, and are given only where an element's atoms differ by 0.05 e or more.", "A Bader charge is not an oxidation state: in a salt it's usually smaller, and in an alloy it also counts how the atoms share the space.", "Our own script averages the atoms' charges, and gives any maximum of the density on a bond between two like atoms of a non-metal or metalloid to those atoms.", "The remaining notes are on the crystal's structure and ground state.", "The gap in r²SCAN is typically 20 to 30% too narrow, by our tests."], "structure": {"cell": {"a": 7.468, "b": 7.588, "c": 7.822, "alpha": 88.66, "beta": 64.75, "gamma": 61.62}, "sites": [["Cs", "2i", 0.0403, 0.3026, 0.2704], ["H", "2i", 0.0901, 0.7945, 0.2584], ["H", "2i", 0.3841, 0.2107, 0.8257], ["H", "2i", 0.4585, 0.7097, 0.6775], ["P", "2i", 0.3482, 0.0323, 0.6356], ["P", "2i", 0.4552, 0.5712, 0.1435], ["O", "2i", 0.1384, 0.2105, 0.6382], ["O", "2i", 0.2398, 0.7944, 0.1977], ["O", "2i", 0.3446, 0.41, 0.876], ["O", "2i", 0.3353, 0.8346, 0.6458], ["O", "2i", 0.3828, 0.4503, 0.2873], ["O", "2i", 0.4002, 0.0672, 0.8009]], "relaxed_in": "r²SCAN", "starting_structure": "a calculated one from the Materials Project"}, "values": {"mean_charges_e": {"Cs": 0.93, "H": 0.67, "P": 3.04, "O": -1.5}, "charges_of_unlike_sites_e": {"O1": -1.53, "O2": -1.47, "O3": -1.53, "O4": -1.49, "O5": -1.52, "O6": -1.48}, "mean_basin_volumes_Å3": {"Cs": 37.6, "H": 1.2, "P": 5.7, "O": 18.9}}, "ground_state": {"method": "r²SCAN", "program": "our DFT code", "energy_above_hull_meV_per_atom": 38, "magnetic_order": "none"}, "notes_on_the_results": {"notes": ["The basins leave out 3% of the cell, where the density is under 0.001 electrons per bohr³."]}, "run_times": {"this_property": ["Our DFT code, r²SCAN single point with Bader charges (24 atoms, 5×5×5 k-mesh): 19 s on 16 vCPUs (AMD EPYC)."]}}